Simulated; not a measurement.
{"formula": "NbCl5", "space_group": "P2_1/c", "property": "band gap under pressure", "method": {"name": "r²SCAN+rVV10, from cells of slightly less and more volume with the shape and atoms relaxed, at 0 K", "program": "dft", "known_error": "In our tests of r²SCAN on nine mostly stiff crystals without moments, the gap's dE/d ln V was on average 1.0 eV from the measured one and its dE/dP 7 meV per GPa, though a soft crystal's error per GPa can be many times that."}, "notes": ["Its molecules, chains or layers are only weakly bound to one another, so the modulus, and any slope per GPa, is rough.", "The remaining notes are on the crystal's structure and ground state.", "In a crystal of molecules, the gap in r²SCAN+rVV10 was typically 35 to 45% narrower than by G₀W₀ in our tests."], "caution": "Some of these results are doubtful; see the notes after them.", "structure": {"cell": {"a": 7.785, "b": 10.108, "c": 11.099, "beta": 134.08}, "sites": [["Nb", "4e", 0.2205, 0.1409, 0.166], ["Cl", "4e", 0.0032, 0.6241, 0.2682], ["Cl", "4e", 0.1798, 0.1368, 0.6331], ["Cl", "4e", 0.1803, 0.6125, 0.6398], ["Cl", "4e", 0.3917, 0.1184, 0.0609], ["Cl", "4e", 0.4252, 0.6229, 0.064]], "relaxed_in": "r²SCAN+rVV10", "starting_structure": "a measured one from the Crystallography Open Database"}, "values": {"gap_slope_with_pressure_meV_per_GPa": -54.4, "gap_slope_with_log_volume_eV": 0.67, "least_direct_gap_slope_with_log_volume_eV": 0.51, "hydrostatic_bulk_modulus_GPa": 12.3}, "ground_state": {"method": "r²SCAN+rVV10", "program": "dft", "energy_above_hull_meV_per_atom": 0, "band_gap_eV": 2.58, "magnetic_order": "none"}, "notes_on_the_results": {"notes": ["With 2% less and more volume (steps of 0.02 in ln V), and the shape and atoms relaxed, the pressure changes by +0.26 and −0.23 GPa, which is a bulk modulus of 12.3 GPa. Each 1% of volume changes a by 0.37%, b by 0.33% and c by 0.38%, and the angles too.", "The r²SCAN+rVV10 gap changes by −14 meV when squeezed and by +13 meV when stretched, so dE/d ln V is 0.67 eV and dE/dP is −54.4 meV per GPa.", "The least direct gap changes by −11 meV when squeezed and by +10 meV when stretched, so its dE/d ln V is 0.51 eV and its dE/dP is −41.6 meV per GPa.", "A slope of under 1 eV in the volume is within the method's error, so even its sign is unsure."]}, "run_times": {"this_property": ["r²SCAN+rVV10 relaxation in a fixed cell, 9 runs (24 atoms, 72 k-points): from 10 s (1 step) to 51 s (5 steps) on 16 vCPUs, summing to 4.6 min.", "r²SCAN+rVV10 single point with band energies, 3 runs (24 atoms, 16 k-points, bands at 55 k-points): 26 to 30 s each on 16 vCPUs, summing to 83 s.", "Together these used 95 vCPU-minutes."]}}